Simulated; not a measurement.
{"formula": "CaRhIn5", "space_group": "P4/mmm", "property": "orbital make-up of the electronic states", "method": {"name": "r²SCAN, with Löwdin's projections of the states", "program": "our DFT code", "known_error": "In our tests on 61 crystals, our DFT code and VASP agreed within 0.05 eV on a centre and 1 point on a share nine times in ten, but another choice of orbitals often changes a share by 10 to 60% of itself, and typically moves a centre by 0.1 eV, or by 0.3 for an early metal's d and 0.7 for a metal's p."}, "notes": ["Our DFT code projects the states on free atoms' orbitals, made orthogonal by Löwdin's method, and our own script averages over energy, so counts and shares are approximate.", "A shell's centre is the mean energy of the middle 80% of its filled states, over all its element's atoms, and its marks are the means around their 10% and 90% points. Its count includes its share of the bonds, so a formally empty shell has one too.", "Energies are from the Fermi level, and states are counted down to −12 eV, or −17 for In 5s and In 5p. A shell may have gaps between its marks, so its centre is a mean and needn't be a level. Weight in a distant band can pull a mark far out, and the centre too.", "Densities of states are of both spins, and are converged to about 5%, except beside narrow peaks and in dips. Those at the Fermi level are averaged over about 0.1 eV, so beside a steep edge they take in its tail.", "The rest of the states lies in shells that aren't named, such as most elements' outer s, or in no orbital, as between the atoms. Most metals' empty p shells aren't projected on, so their neighbours' counts and shares take in part of that weight.", "The empty d shell of Ca is projected on for the shares, and not for the counts.", "The d shell of Ca is wide enough to take in part of the neighbours' states, so its weight at the Fermi level can be too high.", "These states are calculated without spin–orbit coupling, which would split In 5p."], "values": {"filled_shells": {"Rh 4d": {"electrons_per_atom": 8.5, "centre_eV": -2.4, "lower_mark_eV": -4.0, "upper_mark_eV": -1.1}, "In 5s": {"electrons_per_atom": 1.2, "centre_eV": -5.55, "lower_mark_eV": -8.3, "upper_mark_eV": -1.9}, "In 5p": {"electrons_per_atom": 2.1, "centre_eV": -3.04, "lower_mark_eV": -7.1, "upper_mark_eV": -0.6}}, "states_at_the_fermi_level_per_eV_per_atom": 0.33, "mean_states_per_eV_per_atom_in_ranges_from_the_fermi_level": {"−1.5 to 0 eV": 0.5, "−0.3 to 0 eV": 0.38, "0 to 0.3 eV": 0.32, "0 to 1.5 eV": 0.4}, "shares_at_the_fermi_level_percent": {"In 5p": 57, "Rh 4d": 16, "Ca 3d": 14, "In 5s": 10, "the rest": 3}, "states_at_the_fermi_level_per_eV_per_atom_of_its_element": {"Ca 3d": 0.33, "Rh 4d": 0.37, "In 5s": 0.046, "In 5p": 0.26}}, "structure": {"cell": {"a": 4.648, "c": 7.527}, "sites": [["Ca", "1a", 0, 0, 0], ["Rh", "1b", 0, 0, 0.5], ["In", "1c", 0.5, 0.5, 0], ["In", "4i", 0, 0.5, 0.3025]], "relaxed_in": "r²SCAN", "starting_structure": "a calculated one from the Open Quantum Materials Database"}, "ground_state": {"method": "r²SCAN", "program": "our DFT code", "energy_above_hull_meV_per_atom": 10, "magnetic_order": "none"}, "notes_on_the_results": {"notes": ["Within 1.5 eV of the Fermi level the density of states, per eV and atom and averaged over about 0.1 eV, is highest (0.74) at the lower end of that range. Within 1.5 eV of the Fermi level it is lowest (0.30) at +0.50 eV."]}, "run_times": {"this_property": ["Our DFT code, r²SCAN single point with density of states, 2 runs (7 atoms, 320 k-points, 1,764-point k-mesh for the density of states): 39 to 45 s each on 4 vCPUs (AMD EPYC).", "Of these, the runs added for the analysis of the shells (methods run: r²SCAN) used 2.6 vCPU-minutes.", "Of these, the runs added for the analysis of the Fermi level (methods run: r²SCAN) used 3.0 vCPU-minutes.", "A calculation may also rest on runs that weren't added for it."]}}